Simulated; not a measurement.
{"formula": "CeRu2Si2", "space_group": "I4/mmm", "property": "relaxed structure and ground state", "method": {"name": "r²SCANh", "program": "dft", "in_general": "The crystal is relaxed with density functional theory in a plane-wave PAW code, using r²SCANh, a hybrid of r²SCAN with a tenth of exact exchange, with spin. DFT starts from a learned potential's guess (PET-MAD or PET-OMat) where that lies near the starting structure, and from the starting structure too where the guess goes far. A few collinear magnetic orders are tried wherever a moment survives, and the relaxation keeps the starting symmetry unless such an order lowers it. All this is at 0 K, for perfectly ordered crystals, without zero-point energy, spin–orbit coupling, a Hubbard U or long-range dispersion forces. Here r²SCAN relaxes each crystal first and searches its magnetic orders. r²SCANh then relaxes it again on a coarser k-mesh, and its energy is corrected to the usual mesh by the change that r²SCAN shows between the two. That leaves an error of about 2 meV per atom in an insulator, and up to 20 in a metal. Where both functionals give a crystal no moments and a gap of over 0.15 eV, and r²SCAN shows that the coarser mesh displaces its structure, that is corrected in the same way.", "caveats": ["Elemental Ce has several states of the f electrons in r²SCANh, and we haven't checked that the lowest is found. So a formation energy is less sure than usual."]}, "notes": ["Ce's 4f electrons are in the valence. Functionals often place such levels poorly, and we haven't tested r²SCANh on them.", "Elemental Ce has several states of the f electrons in r²SCANh, and we haven't checked that the lowest is found. So a formation energy is less sure than usual."], "structure": {"cell": {"a": 4.204, "c": 9.815}, "sites": [["Ce", "2a", 0, 0, 0], ["Ru", "4d", 0, 0.5, 0.25], ["Si", "4e", 0, 0, 0.3599]], "relaxed_in": "r²SCANh", "starting_structure": "a measured one from the Crystallography Open Database", "before_relaxation": {"space_group": "I4/mmm", "cell": {"a": 4.185, "c": 9.794}, "sites": [["Ce", "2a", 0, 0, 0], ["Ru", "4d", 0, 0.5, 0.25], ["Si", "4e", 0, 0, 0.3684]]}}, "values": {"volume_Å3_per_atom": 17.35, "density_g_per_cm3": 7.63, "formation_energy_eV_per_atom": -1.054, "band_gap_eV": 0.0, "magnetic_order": "antiferromagnetic", "net_spin_moment_μB_per_formula_unit": 0.0, "largest_atomic_spin_moment_μB": 0.96}, "measured": ["Measured at an unlisted temperature: a = 4.185 Å and c = 9.794 Å (Lejay et al., Journal of Crystal Growth 130, 238, 1993; COD 1527725). The relaxed volume is 1.1% larger. In the measured cell, the relaxed fractional coordinates put every atom within 0.09 Å of its measured place. One Si atom's nearest Si in the measured crystal lies at 2.58 Å, and in the relaxed one those two lie 2.75 Å apart. Either the calculation or the measurement may be at fault, since published coordinates are often much less sure than the cell."], "notes_on_the_results": {"notes": ["Relaxed CeRu₂Si₂: space group I4/mmm, 5 atoms in the primitive cell, 17.35 Å³ per atom, 7.63 g/cm³", "Neighbours: Ce has 8 Ru at 3.23 Å and 10 Si (8 at 3.28 and 2 at 3.53 Å). Ru has 4 Si at 2.36 Å, 4 Ru at 2.97 Å and 4 Ce at 3.23 Å. Si has 4 Ru at 2.36 Å, 1 Si at 2.75 Å and 5 Ce (4 at 3.28 and 1 at 3.53 Å).", "Formation energy: −1.054 eV per atom, from double hcp Ce (space group P6_3/mmc, ferrimagnetic in the lowest state that our search found in r²SCANh; r²SCANh puts this form 228 meV per atom lower than fcc Ce), hcp Ru (space group P6_3/mmc) and Si (space group Fd-3m).", "Magnetism: undecided, since r²SCANh can't rank its best parallel and opposed orders. The results here are for the one that is antiferromagnetic, with no net moment. Spins are opposed in all of the Ce–Ce pairs at 4.20 Å and in half at 5.74 Å. The spins form alternating (110) layers, 3.0 Å apart. The moments within atomic spheres, whose radii are about 0.4 of each atom's shortest bond and so grow with it, are Ce ±0.96 μB. r²SCAN searched the magnetic orders from six collinear starts, and its best with opposed spins was then relaxed in r²SCANh, as were parallel spins. In r²SCANh it lies 10.3 meV per Ce below them, give or take 250 on these k-meshes, which is too little to rank them. The order that can't be ranked against this one has a net moment. In r²SCAN itself, the best order with opposed spins lies 17.2 meV per Ce above parallel spins.", "r²SCANh began from r²SCAN's result, and ran on a coarser k-mesh. r²SCAN doesn't end in one state on that mesh and on the usual one, so it can't correct the energy for that mesh, which may leave it off by up to 50 meV per atom.", "r²SCAN had relaxed the crystal to 17.15 Å³ per atom.", "Band gap (r²SCANh): none, so it is a metal."]}, "run_times": {"this_calculation": ["r²SCAN single point, 14 runs: from 6 s (5 atoms, 400 k-points, light settings) to 2.1 min (5 atoms, 12×12×12 k-mesh, spin-polarised) on 4 vCPUs (AMD EPYC), summing to 9.8 min.", "r²SCAN single point, 5 runs (spin-polarised): from 24 s (10 atoms, 256 k-points, light settings) to 8.6 min (20 atoms, 432 k-points) on 16 vCPUs (AMD EPYC), summing to 14 min.", "r²SCAN relaxation (5 atoms, 512 k-points, spin-polarised, 7 steps): 1.7 min on 4 vCPUs (AMD EPYC).", "r²SCANh single point, 4 runs (spin-polarised): from 44 s (5 atoms, 6×6×6 k-mesh) to 4.3 min (10 atoms, 108 k-points) on 16 vCPUs (AMD EPYC), summing to 8.2 min.", "PBEsol+U single point, 4 runs (spin-polarised): from 4 s (5 atoms, 32 k-points) to 7 s (10 atoms, 3×3×3 k-mesh) on 4 vCPUs (AMD EPYC), summing to 21 s.", "PBEsol+U search for the lowest filling of the orbitals, 2 runs (spin-polarised, light settings): 4 s (5 atoms, 32 k-points) and 14 s (10 atoms, 3×3×3 k-mesh) on 4 vCPUs (AMD EPYC).", "r²SCANh relaxation, 2 runs (spin-polarised): 3.0 min (5 atoms, 6×6×6 k-mesh, 6 steps) and 22 min (10 atoms, 108 k-points, 7 steps) on 16 vCPUs (AMD EPYC).", "Together these used 13 vCPU-hours."]}}